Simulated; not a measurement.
{"molecule": "FeBr(CO)4", "what": "The cross section and rate for the ionisation of bromotetracarbonyliron by electrons, with its polarisability, in the gas", "formula": "C4BrFeO4", "ligands": {"CO": "carbonyl"}, "about": "Each species is calculated as one molecule in vacuum, in its lowest form found. Molecules are chosen to fill series, and some have never been made.", "series": ["The ions of MBr(CO)4, in the gas", "The ions of Fe(CO)4X, in the gas", "The ions of FeBrₙ(CO)4, in the gas", "The ions of FeBr(CO)ₙ, in the gas"], "method": {"structure": "The lowest form found of the neutral, a doublet, from starts that the learned potential OrbMol-v2 proposed. It was relaxed in ωB97X-D3(BJ), in PySCF.", "cross_section": "The binary-encounter-Bethe (BEB) model of Kim and Rudd (Phys. Rev. A 50, 3954), a formula with no fitted constant, on the binding and kinetic energies of Hartree–Fock orbitals from PySCF 2.15.1. Those are in def2-TZVP. The level with the largest share (49%) of the orbital that ωB97X-D3(BJ)'s ion lacks is moved to ωB97M-V's vertical ionisation energy, as is any that lies above that, and the others keep Hartree–Fock's energies, which are often too deep. The rates depend strongly on those levels, so they're rougher than the peak. It's the total over all the ions that a collision gives, but leaves out excitation followed by autoionisation. Orbitals of like energies are listed together. Atoms beyond Ne have that basis uncontracted, and SBKJC core potentials, after Huo and Kim (Chem. Phys. Lett. 319, 576). Ionisation from those cores is left out.", "on_G₀W₀'s_levels": "The same sum, on ωB97X-D3(BJ)'s orbitals in that basis, with their binding energies from PySCF's G₀W₀ (density-fitted, by analytic continuation), and with no level moved. Each estimates a band of the photoelectron spectrum, without spin–orbit coupling, though beyond about 20 eV a real band often breaks up into satellites. Levels that DFT puts deeper than 40 eV only keep DFT's energies, and are marked so. A level's make-up is Löwdin's, in the free atoms' orbitals. Each spin has levels of its own, which only roughly stand for the ion's multiplets.", "dipole_and_polarisability": "ωB97M-V without its VV10 term, in PySCF, with all electrons in x2c-TZVPPall and diffuse functions. The polarisability is the electronic part alone, from the dipole in small static fields."}, "checks_against_measurements": ["On 1 measured peak cross section of a transition metal's compound, BEB on Hartree–Fock's levels is off by 0.30 Å² (2.0%), but that is too few to judge. BEB on G₀W₀'s levels is off by 9.7%.", "The rates, and the cross sections away from the peak, aren't checked.", "On 23 measured first photoelectron bands of transition metals' compounds (mostly closed shells), G₀W₀ is off by a mean of 0.25 eV (2.6%) and at most 0.7 eV, which passes the limit of 5% that was set beforehand. Their deeper levels aren't checked.", "On 16 measured polarisabilities (of hydrides, halides, three metallocenes and OsO4), ωB97M-V is off by a mean of 0.31 Å³ (3.6%), which passes the limit of 6% that was set beforehand, as do its trends. It had no case like this one, so this counts as unchecked."], "vertical_ionisation_energy_eV": {"ωB97M-V": 8.15, "PBE0-D3(BJ)": 8.36, "r²SCAN-D4": 8.39, "B2GP-PLYP-D3(BJ)": 8.99}, "Hartree–Fock_orbitals_[binding_eV,kinetic_eV,electrons]": [[8.0, 62.3, 1, "moved to the ionisation energy"], [10.4, 23.6, 1], [10.4, 30.5, 2], [10.5, 18.0, 1], [11.2, 33.9, 1], [11.6, 25.1, 1], [12.9, 150.0, 1], [13.7, 145.7, 1], [13.8, 110.1, 1, "moved to the ionisation energy"], [15.6, 158.8, 1], [15.9, 118.4, 1], [16.0, 134.8, 1], [17.1, 67.4, 1], [17.3, 82.1, 1], [17.4, 56.7, 2], [17.7, 79.8, 1], [17.9, 56.1, 2], [18.4, 56.1, 3], [18.4, 78.1, 1], [18.7, 53.3, 7], [18.9, 63.8, 1], [19.0, 52.2, 1], [19.0, 72.9, 1], [19.9, 110.5, 1], [20.3, 54.3, 2], [21.9, 71.2, 1], [22.4, 69.0, 1], [22.9, 71.7, 4], [23.6, 58.5, 2], [26.8, 14.3, 2], [41.1, 77.8, 2], [42.3, 78.3, 6], [71.6, 102.9, 2], [74.6, 103.2, 1], [76.8, 104.2, 1], [79.4, 105.2, 2], [113.5, 56.1, 1], [118.6, 56.7, 1], [310.2, 436.1, 8], [563.0, 794.4, 8]], "BEB_cross_section_Å²": {"10 eV": 0.206, "12 eV": 0.919, "15 eV": 2.34, "20 eV": 4.68, "30 eV": 9.61, "50 eV": 14.4, "70 eV": 16.0, "100 eV": 16.4, "200 eV": 14.1, "500 eV": 8.88, "1000 eV": 5.56}, "its_peak": {"eV": 92, "Å²": 16.4}, "BEB_rate_coefficient_for_Maxwellian_electrons_m³_per_s": {"kT = 2 eV": {"value": 4.6e-16, "with_the_methods'_highest_and_lowest_ionisation_energies": [3.8e-16, 4.6e-16]}, "kT = 3 eV": {"value": 3.2e-15, "with_the_methods'_highest_and_lowest_ionisation_energies": [2.8e-15, 3.2e-15]}, "kT = 5 eV": {"value": 1.9e-14, "with_the_methods'_highest_and_lowest_ionisation_energies": [1.8e-14, 1.9e-14]}, "kT = 10 eV": {"value": 9.9e-14, "with_the_methods'_highest_and_lowest_ionisation_energies": [9.6e-14, 9.9e-14]}}, "on_G₀W₀'s_levels": {"G₀W₀_levels_[binding_eV,kinetic_eV,electrons,make-up]": [[8.4, 93.6, 1, "48% Br 4p, 32% Fe 3d"], [8.9, 78.1, 1, "49% Br 4p, 33% Fe 3d"], [9.0, 52.9, 1, "79% Br 4p"], [9.3, 40.4, 1, "87% Br 4p"], [9.3, 90.5, 1, "39% Fe 3d, 36% Br 4p"], [9.3, 145.7, 1, "78% Fe 3d"], [9.8, 50.4, 1, "66% Br 4p, 21% Fe 3d"], [9.9, 152.6, 1, "80% Fe 3d"], [10.1, 118.0, 1, "61% Fe 3d"], [10.4, 69.1, 1, "51% Br 4p, 28% Fe 3d"], [10.5, 141.0, 1, "72% Fe 3d"], [10.7, 66.5, 1, "58% Br 4p, 33% Fe 3d"], [10.7, 95.0, 1, "50% Fe 3d, 41% Br 4p"], [15.3, 57.0, 3, "33% C 2s, 30% O 2p"], [15.5, 69.9, 2, "29% C 2s, 23% Fe 3d"], [15.5, 77.7, 1, "26% Fe 3d, 26% O 2p"], [16.7, 55.0, 11, "65% O 2p, 29% C 2p"], [17.0, 53.6, 5, "58% O 2p, 34% C 2p"], [17.6, 57.8, 2, "48% O 2p, 20% C 2p"], [19.7, 71.9, 6, "55% O 2p, 20% O 2s"], [20.2, 55.0, 2, "30% C 2s, 26% O 2p"], [22.8, 14.2, 2, "90% Br 4s"], [35.8, 79.4, 8, "57% O 2s"], [63.4, 103.3, 2, "99% Fe 3p", "DFT's"], [64.9, 103.7, 4, "99% Fe 3p", "DFT's"], [99.7, 56.1, 2, "95% Fe 3s", "DFT's"], [283.8, 435.3, 8, "99% C 1s", "DFT's"], [526.1, 793.7, 8, "100% O 1s", "DFT's"]], "BEB_cross_section_Å²": {"10 eV": 0.283, "12 eV": 1.22, "15 eV": 2.64, "20 eV": 5.68, "30 eV": 11.5, "50 eV": 17.0, "70 eV": 18.9, "100 eV": 19.3, "200 eV": 16.6, "500 eV": 10.5, "1000 eV": 6.54}, "its_peak": {"eV": 92, "Å²": 19.3}, "BEB_rate_coefficient_for_Maxwellian_electrons_m³_per_s": {"kT = 2 eV": 5.6e-16, "kT = 3 eV": 3.9e-15, "kT = 5 eV": 2.3e-14, "kT = 10 eV": 1.2e-13}, "agreement": "Its first level, at 8.36 eV, is 2% above ωB97M-V's vertical ionisation energy without its spin–orbit shift. Its peak is 18% above that on Hartree–Fock's levels, and its rate at kT = 3 eV is 20% above theirs."}, "in_ωB97M-V": {"dipole_moment_D": 3.37, "mean_polarisability_Å³": 16.3}, "atoms_in_ωB97X-D3(BJ)_Å": "Fe 0.000 0.000 0.000; Br -1.821 -0.918 -1.220; C 1.053 -0.833 -1.277; O 1.670 -1.356 -2.064; C 1.188 1.365 0.214; O 1.932 2.210 0.352; C -1.311 0.872 0.977; O -2.131 1.387 1.557; C 0.495 -1.157 1.398; O 0.771 -1.872 2.230", "run_times": ["ωB97X-D3(BJ) relaxations of a neutral species, with its vibrations, and its single points in four functionals and with spin–orbit coupling, and its ions at that structure, its Hartree–Fock orbitals and its dipole in small fields, in PySCF (10 atoms): 4,267 s on 8 vCPUs (AMD EPYC).", "ωB97X-D3(BJ) single points of a neutral and its cation, with the neutral's Hartree–Fock orbitals and G0W0 levels, in PySCF (10 atoms): 725 s on 8 vCPUs (AMD EPYC)."]}